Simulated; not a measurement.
{"formula": "AcCu2Al", "space_group": "R-3m", "property": "Bader charges", "method": {"name": "r²SCAN, with Bader's analysis of the density", "program": "our DFT code", "known_error": "In our tests on over 100 crystals, our DFT code's and VASP's mean charges of an element differed by 0.01 e in the median, and by about 0.3 e at most, in perchlorates, where our DFT code's match a calculation with all the electrons."}, "notes": ["A Bader charge is not an oxidation state: in a salt it's usually smaller, and in an alloy it also counts how the atoms share the space.", "Our own script averages the atoms' charges, and gives any maximum of the density on a bond between two like atoms of a non-metal or metalloid to those atoms.", "Electrons between the atoms, as in an electride, count as an atom's unless the density has a maximum there.", "The values leave out spin–orbit coupling."], "values": {"mean_charges_e": {"Ac": 1.46, "Cu": -1.2, "Al": 0.95}, "mean_basin_volumes_Å3": {"Ac": 28.7, "Cu": 20.9, "Al": 14.2}}, "structure": {"cell": {"a": 4.286, "c": 15.965}, "sites": [["Ac", "3a", 0, 0, 0], ["Cu", "6c", 0, 0, 0.193], ["Al", "3b", 0, 0, 0.5]], "relaxed_in": "r²SCAN", "starting_structure": "a calculated one from the Alexandria database"}, "ground_state": {"method": "r²SCAN", "program": "our DFT code", "energy_above_hull_meV_per_atom": 0, "magnetic_order": "none"}, "run_times": {"this_property": ["Our DFT code, r²SCAN single point with Bader charges (4 atoms, 2,560 k-points): 19 s on 4 vCPUs (AMD EPYC)."]}}